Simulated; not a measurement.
{"formula": "Yb(NH2)2", "space_group": "I4_1/amd", "property": "a calculation that gave no result", "of": {"calculation": "harmonic phonons", "settings": {"functional": "r2SCAN", "listed": true}}, "method": {"name": "harmonic phonons, for the crystal as relaxed in r²SCAN", "program": "dft"}, "notes": ["The remaining notes are on the crystal's structure and ground state.", "r²SCAN binds trivalent Yb too weakly, by about 0.6 eV for each Yb atom beyond its usual error, and divalent YbCl₂ by 0.4, in our tests against measurement."], "caution": "The crystal's structure or ground state is in some doubt; see the notes after the results.", "structure": {"origin_choice": 2, "cell": {"a": 5.083, "c": 10.605}, "sites": [["Yb", "4a", 0, 0.75, 0.125], ["N", "8e", 0, 0.25, 0.1059], ["H", "16h", 0, 0.0908, 0.5845]], "relaxed_in": "r²SCAN", "starting_structure": "a measured one from the Crystallography Open Database"}, "ground_state": {"method": "r²SCAN", "program": "dft", "energy_above_hull_meV_per_atom": 15, "magnetic_order": "ferromagnetic", "kind_of_order_is_decided_in_this_method": false}, "notes_on_the_results": {"notes": ["It was stopped before it finished.", "The remaining notes are on the crystal's structure and ground state.", "The magnetic order is undecided, since no order with opposed spins was tried. DFT often gives a metal weak moments that the real one lacks, so this one's may not be real.", "r²SCAN puts ytterbium's filled 4f states too high, which often closes a gap, and then makes its magnetic order unreliable. In that functional the crystal's electrons nearly fill whole bands, so the real one may well be a semiconductor.", "Spin–orbit coupling takes the ground state's density of states at the Fermi level from 0.40 to 0.63 per eV per atom. So large a change may come from a sharp peak, and is then unreliable.", "Its moment on Yb probably comes from its 4f states lying too high, since divalent Yb has none."]}, "run_times": {"this_calculation": ["r²SCAN single point, 62 runs (spin-polarised): from 22 s (14 atoms, 600 k-points) to 20 min (28 atoms, 144 k-points) on 16 vCPUs (AMD EPYC), summing to 7.2 h.", "r²SCAN single point, 3 runs (14 atoms, spin-polarised): from 53 s (288 k-points) to 2.2 min (320 k-points) on 4 vCPUs (AMD EPYC), summing to 4.4 min.", "r²SCAN single point, 23 runs (spin-polarised): from 3.5 min (28 atoms, 300 k-points) to 43 min (56 atoms, 80 k-points) on 32 vCPUs, summing to 8.0 h.", "r²SCAN single point, with its SCF unconverged, 68 runs (spin-polarised): from 8.9 min (56 atoms, 72 k-points) to 96 min (112 atoms, 48 k-points) on 16 vCPUs (AMD EPYC), summing to 48 h.", "phonopy, phonon spectrum and thermal properties from given force constants (14 atoms): 3 s on 4 vCPUs (AMD EPYC).", "Together these used 1135 vCPU-hours."]}}